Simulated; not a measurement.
{"formula": "Ca2LaSi4", "space_group": "Immm", "property": "relaxed structure and formation energy", "method": {"name": "r²SCAN", "program": "dft", "known_error": "On alloys and other crystals with few anions or none in our tests, it missed measured formation enthalpies by 0.05 eV per atom and volumes by 1.5% on average. Its competing phases and elements may have used any of our builds. Put on one zero, their energies agreed within 0.13 meV per atom in nine of ten, but about one magnetic run in fifty ended in another state."}, "notes": ["A learned potential took the relaxation's first steps, and DFT finished it. No distortion of lower symmetry was looked for, except any that an order of spins or orbitals brings, so the crystal may be unstable against one.", "The hull is built from a list of measured and predicted phases of these elements, in the same method. Most of those were relaxed by a learned potential and then loosely by DFT, which in a few left the potential's cell as it was.", "The states at the Fermi level are averaged over about 0.1 eV.", "A label such as Si1 counts that element's sites, in the structure's order.", "The formation energy is relative to fcc Ca, double hcp La and diamond Si.", "Our list of phases has no other structure of this formula, so none was compared."], "values": {"formation_energy_eV_per_atom": -0.648, "energy_above_hull_meV_per_atom": 3, "cohesive_energy_eV_per_atom": 4.47, "band_gap_eV": 0.0, "states_at_fermi_level_per_eV_per_atom": 0.41, "unenhanced_sommerfeld_coefficient_mJ_per_K2_per_mol_of_atoms": 0.96, "density_g_per_cm3": 3.47, "volume_Å3_per_atom": 22.69, "magnetic_order": "none", "dimensions_of_bonding": 3, "is_polar": false, "nearest_neighbours_Å": {"Si–Si": 2.39, "Ca–Si": 3.08, "La–Si": 3.22}, "neighbours": {"Ca": "7 Si (6 at 3.08 and 1 at 3.10 Å), 6 Ca (4 at 3.83 and 2 at 3.92 Å) and 2 La at 3.83 Å", "La": "12 Si (8 at 3.22 and 4 at 3.43 Å), 4 Ca at 3.83 Å and 2 La at 3.92 Å", "Si1": "2 Si at 2.39 Å (110° apart), 5 Ca (4 at 3.08 and 1 at 3.10 Å) and 2 La at 3.43 Å", "Si2": "3 Si (2 at 2.39 and 1 at 2.40 Å), 2 Ca at 3.08 Å and 4 La at 3.22 Å"}, "lowest_mixture_of_other_formulas": [{"formula": "CaSi", "space_group": "Cmcm", "share_of_atoms": 0.571, "formation_energy_eV_per_atom": -0.609, "structure_is_from": "the Materials Project"}, {"formula": "LaSi2", "space_group": "I4_1/amd", "share_of_atoms": 0.429, "formation_energy_eV_per_atom": -0.705, "structure_is_from": "the Materials Project"}], "energy_above_that_mixture_meV_per_atom": 3}, "structure": {"cell": {"a": 3.916, "b": 4.528, "c": 17.909}, "sites": [["Ca", "4i", 0, 0, 0.1835], ["La", "2b", 0, 0.5, 0.5], ["Si", "4i", 0, 0, 0.3565], ["Si", "4j", 0.5, 0, 0.4331]], "relaxed_in": "r²SCAN", "before_relaxation": {"source": "a calculated one from the Alexandria database", "space_group": "Immm", "cell": {"a": 3.918, "b": 4.513, "c": 17.946}, "sites": [["Ca", "4i", 0, 0, 0.1837], ["La", "2b", 0, 0.5, 0.5], ["Si", "4i", 0, 0, 0.3563], ["Si", "4j", 0.5, 0, 0.4333]]}}, "notes_on_the_results": {"notes": ["The relaxed crystal is itself among the listed phases, one from Alexandria.", "No moments survive from a start with parallel spins."]}, "run_times": {"relaxation_and_ground_state": ["The learned potential PET-MAD, first guess at the structure, which DFT may not use (7 atoms): 15 s on 4 vCPUs (AMD EPYC).", "r²SCAN single point, 4 runs (7 atoms): from 8 s (200 k-points, light settings) to 16 s (640 k-points) on 4 vCPUs (AMD EPYC), summing to 45 s.", "r²SCAN relaxation, 2 runs (7 atoms): 9 s (288 k-points, 5 steps) and 10 s (640 k-points, 4 steps) on 16 vCPUs (AMD EPYC).", "r²SCAN single point with band energies (7 atoms, 320 k-points, bands at 239 k-points): 10 s on 16 vCPUs (AMD EPYC).", "Together these used 12 vCPU-minutes."]}}